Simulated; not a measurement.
{"formula": "MoTe2", "space_group": "Pmn2_1", "property": "optical response and colour of a metal", "method": {"name": "r²SCAN+rVV10", "program": "dft", "known_error": "In our tests on 21 metals, its reflectance near 633 nm missed the measured one by 4 percentage points in the median, but by 19 to 28 in copper, TiN and AuAl₂, and in an earlier test by 38 in VN."}, "notes": ["The spectrum is that of independent particles, without local fields or spin–orbit coupling. The free electrons' damping isn't calculated, but taken as 0.1 eV. The transitions between bands are smeared by 0.1 eV, and their lifetimes, which would smooth peaks and dips, are left out.", "A reflectance is a flat surface's at normal incidence, and the colour is that of its mirror reflection in daylight. They and ε are means over polarisations. The film is free-standing and has that mean ε, and the sunlight is AM1.5G. The sphere is far smaller than the wavelength, and a value for a range is a mean over photon energy. The dip is the lowest clear local minimum from 390 to 750 nm, and its place is only rough.", "Local fields would change ε most for light polarised perpendicular to its layers."], "caution": "Some of these results are doubtful; see the notes after them.", "values": {"unscreened_plasma_energy_of_free_electrons_eV": null, "polarisation_of_plasmon_and_onset": "none, as they are those of the mean ε", "lowest_plasmon_eV": null, "interband_onset_eV": null, "reflectance_percent": {"450 nm": 44, "550 nm": 42, "633 nm": 40, "650 nm": 40}, "permittivity_at_633_nm": {"ε1": 15, "ε2": 10}, "dip_in_reflectance": {"wavelength_nm": 740, "reflectance_percent": 38}, "interband_ε2": {"0.5 eV": 14, "0.75 eV": 11, "1 eV": 11, "1.25 eV": 10, "1.5 eV": 9.2, "2 eV": 10, "3 eV": 18, "5 eV": 11}, "colour_CIELAB": {"L*": 71, "a*": -1, "b*": -3, "C*": 3}, "sunlight_absorbed_by_an_opaque_piece_percent": 59, "daylight_through_a_10_nm_film_percent": 30, "width_of_hyperbolic_range_eV": 0.0, "absorption_of_a_small_sphere_in_water_um2_per_um3": {"400 to 700 nm": 6.8, "700 to 1350 nm": 3.2}, "mean_interband_ε2_from_800_to_2500_nm": 11}, "structure": {"cell": {"a": 3.494, "b": 6.324, "c": 14.144}, "sites": [["Mo", "2a", 0, 0.0423, 0], ["Mo", "2a", 0, 0.5978, 0.4857], ["Te", "2a", 0, 0.2053, 0.3905], ["Te", "2a", 0, 0.3014, 0.8477], ["Te", "2a", 0, 0.6495, 0.095], ["Te", "2a", 0, 0.8554, 0.638]], "relaxed_in": "r²SCAN+rVV10", "starting_structure": "a calculated one from the Alexandria database"}, "ground_state": {"method": "r²SCAN+rVV10", "program": "dft", "energy_above_hull_meV_per_atom": 15, "magnetic_order": "none"}, "notes_on_the_results": {"notes": ["In this method it is a semimetal, whose few free carriers depend on how the Fermi level is smeared. Their plasma energy comes out about 1.0 eV (1.2 along a, 1.1 along b and 0.9 along c), which is too rough to count as a value, and the plasmon gets none either.", "Up to 8 eV, the mean ε₂ of the transitions between bands has a local peak of 18 at 3.2 eV. It is already over 1 at 0.3 eV, the lowest energy that is looked at, so no onset is given.", "At 633 nm, depending on the polarisation, it reflects 38% along a, 45% along b and 37% along c, a contrast of 9 points by the unrounded values.", "The absorption of a small sphere of it in water has no strong, clear peak between 0.5 and 5 eV, but rises to 51 μm² per μm³ by 5 eV. The sphere's plasmon needs ε₁ near −3.5 and a small ε₂.", "From 3.80 eV to 5.17 eV, ε₁ is negative for one polarisation and positive for another, and that is the widest of several such stretches. But to count as hyperbolic it has to be larger in size than ε₂ in both, and no such range is 0.05 eV wide. Within that stretch it comes nearest at 4.50 eV, where ε is −3.1 + 13i along a, −5.4 + 15i along b and 5.3 + 15i along c.", "The remaining notes are on the crystal's structure and ground state.", "The crystal lies 15 meV per atom above another structure of this formula, a measured one (COD 9009147) in space group P6_3/mmc."]}, "run_times": {"this_property": ["r²SCAN+rVV10 single point with independent-particle optics (12 atoms, 180 k-points, 106 empty bands): 51 min on 16 vCPUs (AMD EPYC)."]}}